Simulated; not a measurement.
{"formula": "ZrBr4", "space_group": "C2/c", "property": "refractive index and optical absorption", "method": {"name": "r²SCAN+rVV10 by independent particles, moved to HSE06's gap, without excitons, local fields, phonons or spin–orbit coupling", "program": "dft", "known_error": "In our tests on 54 crystals with direct gaps over 1.2 eV, it missed the refractive index measured below the gap by 3% on average, while Abbe numbers were about a quarter too high, and absorption near the edge was often only half the measured."}, "notes": ["Local fields would lower the index and the absorption most for light polarised perpendicular to its chains.", "The onsets share the error of HSE06's gap. In our tests on 150 semiconductors to which it gave 1 to 4 eV, HSE06 missed the measured gap by 0.3 eV on average, and was up to about 1 eV too narrow in ionic ones.", "Coordinates of k are in the reciprocal axes of the conventional cell.", "The remaining notes are on the crystal's structure and ground state.", "The gap of a halide in r²SCAN+rVV10 is typically 25 to 35% too narrow, by our tests."], "structure": {"cell": {"a": 7.601, "b": 15.545, "c": 6.538, "beta": 123.79}, "sites": [["Zr", "4e", 0, 0.0812, 0.25], ["Br", "8f", 0.2355, 0.056, 0.7331], ["Br", "8f", 0.2534, 0.1835, 0.256]], "relaxed_in": "r²SCAN+rVV10", "starting_structure": "a calculated one from the Alexandria database"}, "values": {"refractive_index_at_long_wavelengths": 2.07, "electronic_permittivity": 4.28, "refractive_index_at_589_nm": 2.16, "refractive_index_at_589_nm_by_polarisation": {"nearly perpendicular to the ab plane": 2.11, "along b": 2.14, "at 6° from a": 2.24}, "birefringence_at_long_wavelengths": 0.103, "birefringence_at_589_nm": 0.127, "abbe_number": 15, "onset_of_direct_absorption_at_1_per_μm_eV": 3.86, "onset_above_band_gap_eV": 0.25, "onset_of_direct_absorption_at_10_per_μm_eV": 4.04, "direct_absorption_at_589_nm_per_μm": 0, "efficiency_of_an_ideal_solar_cell_0.5_μm_thick_by_direct_absorption_percent": 0.2}, "ground_state": {"method": "r²SCAN+rVV10", "program": "dft", "energy_above_hull_meV_per_atom": 0, "magnetic_order": "none"}, "notes_on_the_results": {"notes": ["Every transition is moved up by 0.71 eV, which makes the least direct gap 3.71 eV, as in HSE06. The band gap in HSE06 is 3.61 eV, and without phonons nothing is absorbed between the two.", "The transition across r²SCAN+rVV10's least direct gap, at a point near k = (0.11, 1, 0.44), is weak: its Kane energy 2|p|²/m is 0.06 eV, as a mean over polarisations. The first transition at that point whose mean Kane energy is 1 eV or more lies 1.05 eV higher.", "Some polarisation reaches 1 per μm at 3.76 eV, and at 3.91 eV all of them do, a spread of 0.15 eV. The first polarisation lies perpendicular to the ab plane and the last at 23° from a, 67° apart.", "Up to 11 eV, the mean ε₂, smoothed by 0.1 eV, has peaks of 6.9 at 4.5 eV, 4.8 at 7.4 eV, 2.5 at 8.9 eV and 3.5 at 10.3 eV."]}, "run_times": {"this_property": ["HSE06 single point with band energies (10 atoms, 36 k-points, bands at 8 k-points): 23 s on 16 vCPUs (Intel Xeon).", "r²SCAN+rVV10 single point with independent-particle optics (10 atoms, 63 k-points, 106 bands, k·p interpolation between the k-points): 84 s on 4 vCPUs (Intel Xeon).", "r²SCAN+rVV10 single point with independent-particle optics (10 atoms, 63 k-points, 1 k-point for the optics, 34 empty bands): 45 s on 4 vCPUs (Intel Xeon).", "Together these used 15 vCPU-minutes."]}}